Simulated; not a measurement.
{"formula": "Rb2Na2CeO4", "space_group": "C2/m", "property": "orbital make-up of the electronic states", "method": {"name": "r²SCAN, with Löwdin's projections of the states", "program": "our DFT code", "known_error": "In our tests on 61 crystals, our DFT code and VASP agreed within 0.05 eV on a centre and 1 point on a share nine times in ten, but another choice of orbitals often changes a share by 10 to 60% of itself, and typically moves a centre by 0.1 eV, or by 0.3 for an early metal's d and 0.7 for a metal's p."}, "notes": ["Our DFT code projects the states on free atoms' orbitals, made orthogonal by Löwdin's method, and our own script averages over energy, so counts and shares are approximate.", "A shell's centre is the mean energy of the middle 80% of its filled states, over all its element's atoms, and its marks are the means around their 10% and 90% points. Its count includes its share of the bonds, so a formally empty shell has one too.", "What a shell has below the lowest energy that is counted, as in the 2s bands of N, O and F, is left out, so its count can be short.", "Energies are from the valence-band top, and states are counted down to −12 eV, or −17 for Rb 4p. A shell may have gaps between its marks, so its centre is a mean and needn't be a level. Weight in a distant band can pull a mark far out, and the centre too.", "The shares of the highest filled and the lowest empty state are means over any states that are degenerate with them. Those within 0.3 eV can differ, since a flatter band nearby can outweigh that state.", "The rest of the states lies in shells that aren't named, such as most elements' outer s, or in no orbital, as between the atoms. Most metals' empty p shells aren't projected on, so their neighbours' counts and shares take in part of that weight.", "The d shell of Ce is wide enough to take in part of the neighbours' states, so its weight in the filled states can be too high.", "These states are calculated without spin–orbit coupling, which would split Ce 4f and Rb 4p.", "The remaining notes are on the crystal's structure and ground state.", "The gap in r²SCAN is typically 20 to 30% too narrow, by our tests."], "values": {"filled_shells": {"Rb 4p": {"electrons_per_atom": 5.9, "centre_eV": -10.1, "lower_mark_eV": -10.5, "upper_mark_eV": -9.9}, "Ce 5d": {"electrons_per_atom": 1.5, "centre_eV": -1.61, "lower_mark_eV": -2.1, "upper_mark_eV": -0.8}, "Ce 4f": {"electrons_per_atom": 0.9, "centre_eV": -0.48, "lower_mark_eV": -1.1, "upper_mark_eV": -0.1}, "O 2p": {"electrons_per_atom": 5.0, "centre_eV": -0.85, "lower_mark_eV": -1.9, "upper_mark_eV": -0.2}}, "shares_within_0.3_eV_of_the_valence_band_top_percent": {"O 2p": 87, "Ce 4f": 6, "the rest": 6}, "shares_within_0.3_eV_of_the_conduction_band_bottom_percent": {"Ce 4f": 97, "O 2p": 1, "the rest": 2}, "shares_of_the_highest_filled_state_percent": {"O 2p": 83, "Ce 4f": 9, "the rest": 8}, "shares_of_the_lowest_empty_state_percent": {"Ce 4f": 96, "the rest": 4}}, "structure": {"cell": {"a": 13.012, "b": 3.7, "c": 9.13, "beta": 129.79}, "sites": [["Rb", "4i", 0.1697, 0, 0.7758], ["Na", "4i", 0.3507, 0, 0.6211], ["Ce", "2a", 0, 0, 0], ["O", "4i", 0.1985, 0, 0.2882], ["O", "4i", 0.439, 0, 0.0909]], "relaxed_in": "r²SCAN", "starting_structure": "a calculated one from the Alexandria database"}, "ground_state": {"method": "r²SCAN", "program": "our DFT code", "energy_above_hull_meV_per_atom": 0, "magnetic_order": "none"}, "notes_on_the_results": {"notes": ["The highest energy at which Rb 4p holds most of the states is −9.68 eV, and the next band begins 7.45 eV above that."]}, "run_times": {"this_property": ["Our DFT code, r²SCAN single point with density of states (9 atoms, 8×8×8 k-mesh, 16×16×16 k-mesh for the density of states): 37 s on 16 vCPUs (AMD EPYC)."]}}